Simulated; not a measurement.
{"formula": "Na2SrGeS4", "space_group": "R3c", "property": "relaxed structure and ground state", "method": {"name": "r²SCAN+rVV10", "program": "dft", "in_general": "The crystal is relaxed with density functional theory in a plane-wave PAW code, using r²SCAN+rVV10, with spin. That is r²SCAN, a meta-GGA functional, with the nonlocal rVV10 term for dispersion forces. DFT starts from a learned potential's guess (PET-MAD or PET-OMat) where that lies near the starting structure, and from the starting structure too where the guess goes far. A few collinear magnetic orders are tried wherever a moment survives, and the relaxation keeps the starting symmetry unless such an order lowers it. All this is at 0 K, for perfectly ordered crystals, without zero-point energy, spin–orbit coupling or a Hubbard U."}, "values": {"volume_Å3_per_atom": 22.92, "density_g_per_cm3": 3.03, "formation_energy_eV_per_atom": -1.395, "cohesive_energy_eV_per_atom": 3.97, "band_gap_eV": 3.16, "least_direct_gap_eV": 3.16, "magnetic_order": "none"}, "structure": {"cell": {"a": 23.481, "c": 6.912}, "sites": [["Na", "18b", 0.006, 0.4646, 0], ["Na", "18b", 0.0669, 0.3579, 0.8159], ["Sr", "18b", 0.145, 0.0097, 0.276], ["Ge", "18b", -0.0003, 0.1906, 0.779], ["S", "18b", 0.0023, 0.2538, 0.5331], ["S", "18b", 0.0078, 0.1051, 0.6833], ["S", "18b", 0.0752, 0.2531, 0.9929], ["S", "18b", 0.1854, 0.4255, 0.6139]], "relaxed_in": "r²SCAN+rVV10", "starting_structure": "a measured one from the Crystallography Open Database", "before_relaxation": {"space_group": "R3c", "cell": {"a": 23.543, "c": 6.946}, "sites": [["Na", "18b", 0.0043, 0.465, 0], ["Na", "18b", 0.0636, 0.3544, 0.8247], ["Sr", "18b", 0.1475, 0.0087, 0.2852], ["Ge", "18b", 0.0008, 0.1892, 0.7867], ["S", "18b", 0.0023, 0.2504, 0.5418], ["S", "18b", 0.0067, 0.1022, 0.6912], ["S", "18b", 0.0779, 0.2486, 0.9951], ["S", "18b", 0.1849, 0.4273, 0.6203]]}}, "measured": ["Measured at an unlisted temperature: a = 23.543 Å and c = 6.946 Å (Wu et al., Chemical Science, 2019; COD 1550650). The relaxed volume is 1.0% smaller. In the measured cell, the relaxed fractional coordinates put every atom within 0.16 Å of its measured place."], "notes_on_the_results": {"notes": ["Relaxed Na₂SrGeS₄: space group R3c, 48 atoms in the primitive cell, 22.92 Å³ per atom, 3.03 g/cm³", "Neighbours: Na1 has 6 S at 2.79 to 2.94 Å [NaS₆ octahedron, angles 78 to 100°]. Na2 has 6 S at 2.79 to 3.24 Å. Sr has 7 S at 2.98 to 3.19 Å. Ge has 4 S (2 at 2.21, 1 at 2.22 and 1 at 2.24 Å) [GeS₄ tetrahedron, angles 103 to 114°]. S1 has 1 Ge at 2.24 Å, 5 Na at 2.87 to 3.24 Å and 1 Sr at 3.19 Å. S2 has 1 Ge at 2.21 Å and 3 Sr (1 at 2.98, 1 at 3.00 and 1 at 3.03 Å). S3 has 1 Ge at 2.21 Å, 4 Na at 2.81 to 3.12 Å and 1 Sr at 3.15 Å. S4 has 1 Ge at 2.22 Å, 3 Na (2 at 2.79 and 1 at 2.94 Å) and 2 Sr at 3.11 and 3.12 Å. The shortest Na–Na distance is 3.32 Å, Na–Ge 3.39 Å, Na–Sr 3.63 Å and Sr–Ge 3.64 Å.", "DFT ends in this structure both from the starting structure and from a learned potential's guess.", "Formation energy: −1.395 eV per atom, from bcc Na (space group Im-3m), fcc Sr (space group Fm-3m, ferromagnetic in r²SCAN+rVV10, unlike the real metal; the moments lower it by about 8 meV per atom), Ge (space group Fd-3m) and orthorhombic S₈ (space group Fddd).", "Magnetism: no moments survive from a start with parallel spins.", "Band gap (r²SCAN+rVV10): 3.16 eV, direct, at Γ."]}, "run_times": {"this_calculation": ["The learned potential PET-MAD, first guess at the structure, which DFT may not use (48 atoms): 16 s on 4 vCPUs (Intel Xeon).", "r²SCAN+rVV10 single point, 3 runs (48 atoms): from 27 s (8 k-points, spin-polarised) to 48 s (54 k-points) on 16 vCPUs, summing to 1.7 min.", "r²SCAN+rVV10 relaxation, 2 runs (48 atoms): 34 s (8 k-points, 7 steps) and 45 s (7 k-points, 5 steps) on 16 vCPUs.", "r²SCAN+rVV10 single point with band energies, 2 runs (48 atoms, 8 k-points): 38 s (bands at 9 k-points) and 96 s (bands at 26 k-points) on 16 vCPUs (Intel Xeon).", "Together these used 85 vCPU-minutes."]}}